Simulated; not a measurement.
{"formula": "C10H18N4O6", "space_group": "P-1", "property": "effective masses", "method": {"name": "r²SCAN+rVV10 without spin–orbit coupling or phonons, as the bare bands' conductivity masses, averaged over each edge's carriers at 300 K", "program": "The DFT code and BoltzTraP2 26.3.1"}, "notes": ["A carrier's mass is the harmonic mean over directions.", "The distance to the next band is the least at one k-point, among the states within 0.1 eV of the edge.", "A density-of-states mass gives the effective density of states at 300 K, and can lie under the conductivity mass where a band isn't parabolic.", "Values are capped at 50 mₑ. A heavier mass is only rough, and the interpolation's noise can make it far too light.", "Coordinates of k are in the reciprocal axes of the conventional cell.", "The remaining notes are on the crystal's structure and ground state.", "In a crystal of molecules, the gap in r²SCAN+rVV10 was typically 35 to 45% narrower than by G₀W₀ in our tests."], "values": {"electron_mass_mₑ": 9.6, "electron_masses_by_direction_mₑ": {"at 2° from the normal to the bc plane": 4.8, "at 15° from [01−1]": 16, "at 3° from [011]": 24}, "electron_density_of_states_mass_mₑ": 9.8, "effective_density_of_conduction_states_at_300_K_per_cm3": 7.7e+20, "conduction_bottom_at": "near k = (0.38, 0.21, −0.04)", "distance_to_the_next_conduction_band_eV": 0.01, "hole_mass_mₑ": 15, "hole_masses_by_direction_mₑ": {"along a": 5.2, "at 4° from c": "over 50", "at 3° from the normal to the ac plane": "over 50"}, "hole_density_of_states_mass_mₑ": 8.8, "effective_density_of_valence_states_at_300_K_per_cm3": 6.6e+20, "valence_top_at": "zone-boundary point k = (0.5, −0.5, 0.5)", "distance_to_the_next_valence_band_eV": 0.16}, "structure": {"cell": {"a": 5.425, "b": 9.409, "c": 12.681, "alpha": 104.23, "beta": 92.9, "gamma": 94.81}, "sites": [["C", "2i", 0.0336, 0.2888, 0.4037], ["C", "2i", 0.0928, 0.0591, 0.9903], ["C", "2i", 0.0997, 0.4875, 0.7924], ["C", "2i", 0.2189, 0.4528, 0.0949], ["C", "2i", 0.2151, 0.0994, 0.2929], ["C", "2i", 0.2337, 0.6218, 0.1388], ["C", "2i", 0.2694, 1.0011, 0.9063], ["C", "2i", 0.269, 0.3522, 0.3617], ["C", "2i", 0.4079, 0.1799, 0.5921], ["C", "2i", 0.444, 0.9209, 0.4848], ["H", "2i", 0.0021, 0.8583, 0.0391], ["H", "2i", 0.0754, 0.9481, 0.6226], ["H", "2i", -0.007, 0.7377, 0.2585], ["H", "2i", 0.0252, 0.3312, 0.4916], ["H", "2i", 0.069, 0.7019, 0.8688], ["H", "2i", 0.1333, 0.6873, 0.6384], ["H", "2i", 0.2017, 0.118, 0.0656], ["H", "2i", 0.1918, 0.6752, 0.0735], ["H", "2i", 0.2245, 0.4204, 0.0062], ["H", "2i", 0.2372, 0.4465, 0.3293], ["H", "2i", 0.2569, 0.911, 0.4451], ["H", "2i", 0.3705, 0.4072, 0.1316], ["H", "2i", 0.384, 0.3872, 0.6591], ["H", "2i", 0.4164, 0.6685, 0.1774], ["H", "2i", 0.4198, 0.3856, 0.426], ["H", "2i", 0.4898, 0.2235, 0.2405], ["H", "2i", 0.4249, 0.878, 0.5569], ["H", "2i", 0.4384, 0.9389, 0.1606], ["O", "2i", 0.2379, 0.1373, 0.6407], ["O", "2i", 0.2489, 0.8741, 0.8491], ["O", "2i", 0.2468, 0.9712, 0.242], ["O", "2i", 0.2806, 0.507, 0.7382], ["O", "2i", 0.4474, 0.1012, 0.9002], ["O", "2i", 0.4819, 0.3192, 0.6031], ["N", "2i", 0.0202, 0.5958, 0.871], ["N", "2i", 0.0451, 0.6393, 0.2175], ["N", "2i", 0.0618, 0.1315, 0.3746], ["N", "2i", 0.3267, 0.2261, 0.2767]], "relaxed_in": "r²SCAN+rVV10", "starting_structure": "a measured one from the Crystallography Open Database"}, "ground_state": {"method": "r²SCAN+rVV10", "program": "dft", "energy_above_hull_meV_per_atom": 121, "magnetic_order": "none"}, "notes_on_the_results": {"notes": ["Holes, whose edge lies at the zone-boundary point k = (0.5, −0.5, 0.5): 5.19 mₑ along a, 100 at 4° from c and 570 at 3° from the normal to the ac plane, with a harmonic mean of 14.7. Their density-of-states mass, with all bands and valleys, is 8.83 mₑ. At the edge's own wavevector, the next band lies 0.24 eV lower. Among the states within 0.1 eV of the edge, that vertical distance falls to about 0.16 eV.", "The remaining notes are on the crystal's structure and ground state.", "Its volume ends 5% smaller than in the measured structure from which it began. The calculation leaves out thermal and zero-point expansion."], "on_the_method": {"known_error": "We have no test on crystals of molecules or on bands as narrow as its electrons' and holes', whose masses depend strongly on the functional, and whose real carriers often hop as small polarons."}}, "run_times": {"this_property": ["r²SCAN+rVV10 single point with band energies, 6 runs (76 atoms, 20 k-points): from 21 s (bands at 1 k-point) to 2.0 min (bands at 320 k-points) on 16 vCPUs (Intel Xeon), summing to 6.7 min.", "BoltzTraP2, band interpolation and Boltzmann transport (76 atoms, 8 bands, 369 irreducible k-points): 5 s on 4 vCPUs (AMD EPYC).", "Together these used 1.8 vCPU-hours."]}}